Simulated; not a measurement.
{"material": "amorphous SiO₂/largely crystalline HfO₂ with an oxide layer of 50% Al and 50% Ge", "family": "dipole layers between amorphous silica and largely crystalline hafnia", "design": {"dopant": "Ge", "codopant": "Al", "share": 50}, "added_cations_1e14_per_cm2": {"Al": 3.63, "Ge": 3.63}, "method": "Learned potentials made this structure. NEP89 quenched the two films, and PET-MAD relaxed them, and then, with every mass set to 25 u, melted the middle of the stack at 5000 K, held it at 3200 K for 4.5 ps, cooled it to 1400 K in 9 ps and then to 100 K, and relaxed it. r²SCAN at 500 eV (PAW, Γ point, dipole correction) then relaxed it for up to 12 steps, towards 0.12 eV/Å. Atoms tagged 0 stayed where the potentials put them, and those tagged 2 moved as one body. The undoped stacks' and crystalline oxides' values were calculated beforehand in the DFT code, with the same PAW files. A threshold shift is the vacuum step of a blank, which is the same stack with a layer of HfO₂, less this stack's.", "check_against_measurements": "This method missed its check: for six elements, differences between mean shifts were 0.32 V off, where 0.25 was allowed and predicting no change gives 0.44. That supports a large change's direction, and not its size. The other quantities are unchecked. Measured with Al alone, in other stacks: +40 mV for each 10¹⁴/cm² (Suarez-Segovia et al., IEEE Electron Device Letters), and +0.12 V for 0.56 nm of its oxide (Zheng et al., IEEE Transactions on Electron Devices, 2022). No measured shift was compared for Ge.", "limits": "There is no silicon channel, gate metal or fixed charge, and the layer was put at the interface by hand. The potentials have no explicit long-range electrostatics. PET-MAD's energies favour large dipoles more than r²SCAN's do, so it probably exaggerates differences between layers. The slab's free faces can set its gap. The melt's height is fixed by an assumed volume for each oxide, which the added thickness mostly repeats.", "note": "This is one small glass. Its step scatters from glass to glass by 0.6 to 1.2 V, depending on the layer, so only the mean of many is a prediction. A state's shares are as the DFT code divides it among the atoms, and another division would give other shares.", "zero_of_the_shifts": "The blank only adds HfO₂ to HfO₂, which should shift nothing, yet its vacuum step lies 0.26 ± 0.05 V from that of the stack with no layer, for an unknown cause. So the zero of these shifts is unsure by about that much, and those from the blank were mostly more negative than the measured ones.", "threshold_shift_of_all_cells_V": {"mean": 0.237, "standard_error": 0.084, "cells": 124, "mean_from_the_stack_with_no_layer": 0.502}, "r2SCAN": {"vacuum_step_hafnia_less_silica_eV": -1.35, "slab_gap_eV": 3.857, "highest_filled_state_shares": {"O": 0.96, "Si": 0.0, "Hf": 0.04, "Ge": 0.0, "Al": 0.0}, "lowest_empty_state_shares": {"O": 0.43, "Si": 0.0, "Hf": 0.52, "Ge": 0.05, "Al": 0.0}, "threshold_shift_V": -0.112, "largest_force_left_eV_per_angstrom": 0.1, "dopants": {"Al": {"effective_coordination_number": 4.13, "oxygen_bond_angstrom": 1.772, "share_of_its_oxygens_on_Si": 0.44, "share_of_its_oxygens_on_Hf": 0.69}, "Ge": {"effective_coordination_number": 3.95, "oxygen_bond_angstrom": 1.745, "share_of_its_oxygens_on_Si": 0.31, "share_of_its_oxygens_on_Hf": 0.62}}, "Si_O_Si_bridges": 41, "oxygens_on_one_Si": 14, "O_O_bonds": 0}, "structure_from_the_learned_potentials": {"cell_angstrom": [10.5, 10.5, 29.0], "elements": "O Si O O O O O O O O O O O Si Si Si O O Si Si O O O O Si Si O Si Si O Si O Si O O O O Si O Si Si O O O Si O O O O O Si O O O O O O O Si O Si O Si O O Si Si Si Si O O O Hf O O Hf Hf O O O O O O O O O O O O Hf O O O Hf O Hf O O O O O O Hf O Hf O O Hf Hf Hf O O Hf O O O Hf Hf O O O O Hf O Hf Hf O Hf O Hf O Hf O O Hf Hf O O O Hf O O O Hf O O Ge O Al O O O O Al Ge O O O Ge Al O O O Ge O Al", "tags": "0110011100010000110011011111000110010011100000101001011000011110001100111112112222211121222111121121222111221121222211221121212211222112221112121111111111111111111111", "positions_angstrom": [[9.02, 7.674, 6.187], [10.319, 0.667, 15.213], [3.782, 5.911, 15.618], [6.569, 7.898, 8.797], [5.704, 0.952, 7.838], [2.245, 9.05, 12.9], [3.972, 7.654, 13.679], [2.602, 1.777, 9.771], [7.184, 9.766, 6.249], [5.627, 4.313, 5.621], [6.888, 3.154, 7.505], [1.133, 3.155, 11.531], [9.786, 10.264, 6.146], [10.114, 6.482, 6.525], [3.222, 9.884, 6.467], [6.782, 3.162, 5.877], [7.606, 5.973, 12.44], [8.911, 6.148, 14.991], [4.653, 4.762, 6.886], [9.652, 3.538, 6.161], [5.744, 5.967, 10.56], [0.542, 7.617, 10.708], [3.261, 10.345, 8.019], [5.748, 2.613, 9.861], [6.226, 5.342, 12.011], [1.874, 6.893, 10.074], [3.118, 7.321, 11.036], [9.869, 8.346, 11.57], [9.175, 4.836, 8.783], [6.327, 1.685, 5.387], [5.993, 0.391, 6.314], [6.847, 10.043, 10.278], [3.561, 8.276, 12.252], [0.166, 2.249, 6.02], [3.303, 5.57, 6.462], [9.664, 7.776, 13.109], [5.41, 5.811, 7.852], [2.508, 6.942, 6.879], [4.69, 9.253, 11.654], [5.39, 2.645, 11.415], [7.685, 8.881, 9.497], [2.224, 7.022, 8.471], [3.272, 8.268, 6.386], [9.987, 6.098, 8.117], [8.67, 9.215, 6.677], [1.891, 0.118, 5.846], [8.535, 8.166, 10.684], [4.352, 3.371, 7.723], [5.607, 1.174, 12.005], [10.084, 5.055, 5.714], [0.534, 0.724, 6.549], [9.705, 4.341, 10.202], [1.067, 7.062, 6.167], [1.993, 9.79, 10.222], [6.398, 3.72, 12.02], [8.748, 9.251, 8.299], [8.274, 3.358, 5.305], [9.363, 3.619, 7.744], [5.638, 2.512, 8.311], [3.852, 3.12, 11.644], [6.05, 10.141, 11.706], [5.092, 5.509, 13.177], [0.448, 4.568, 11.204], [4.597, 10.316, 5.747], [0.81, 0.624, 8.178], [6.348, 6.304, 9.052], [2.483, 2.356, 11.285], [4.778, 6.469, 14.431], [2.168, 0.381, 9.068], [7.698, 5.417, 9.047], [6.924, 9.7, 12.958], [1.611, 5.331, 10.364], [8.93, 7.958, 19.2], [2.66, 0.626, 16.619], [3.574, 6.091, 19.738], [2.072, 0.744, 23.262], [2.292, 7.644, 19.35], [6.36, 7.036, 17.644], [3.822, 7.143, 23.694], [3.821, 9.95, 23.634], [7.32, 9.952, 23.642], [7.323, 1.893, 23.693], [3.822, 4.7, 23.64], [7.042, 8.47, 20.015], [9.192, 0.548, 14.108], [4.505, 8.936, 15.914], [9.062, 4.747, 21.686], [1.208, 0.663, 19.094], [9.071, 7.468, 21.878], [9.071, 0.746, 23.264], [5.57, 9.995, 21.681], [5.624, 4.615, 18.496], [0.493, 9.659, 15.387], [5.565, 9.852, 19.546], [8.694, 4.571, 17.497], [2.072, 5.994, 23.267], [7.96, 6.078, 19.596], [6.893, 1.099, 15.42], [9.061, 9.995, 21.68], [0.334, 7.957, 19.919], [7.32, 4.702, 23.648], [5.571, 4.746, 21.685], [5.573, 0.745, 23.266], [10.258, 9.929, 11.764], [5.917, 6.221, 19.487], [3.787, 3.299, 20.085], [3.822, 1.891, 23.692], [0.323, 3.331, 22.166], [9.698, 7.997, 15.467], [2.317, 4.444, 19.436], [2.07, 4.742, 21.684], [6.088, 2.26, 17.398], [3.824, 8.58, 22.163], [2.073, 2.216, 21.875], [5.572, 7.468, 21.881], [2.069, 9.991, 21.679], [2.604, 9.132, 15.877], [7.493, 5.609, 16.396], [0.32, 9.95, 23.632], [0.323, 7.143, 23.692], [7.24, 3.448, 20.139], [9.252, 7.431, 17.299], [0.322, 8.58, 22.162], [2.34, 8.654, 17.71], [7.322, 3.336, 22.169], [7.606, 0.779, 17.592], [7.323, 7.144, 23.695], [3.823, 3.331, 22.166], [1.842, 5.884, 17.944], [5.577, 2.734, 19.313], [0.324, 1.891, 23.691], [9.071, 5.997, 23.269], [5.574, 2.218, 21.88], [6.719, 0.975, 19.463], [2.437, 2.607, 15.73], [5.573, 5.996, 23.27], [9.072, 2.219, 21.878], [0.321, 4.701, 23.637], [1.562, 4.359, 15.588], [8.964, 4.091, 19.368], [3.936, 8.663, 19.994], [2.072, 7.465, 21.877], [9.002, 2.108, 18.746], [7.322, 8.585, 22.166], [2.303, 1.118, 12.33], [2.482, 2.896, 17.831], [2.092, 5.879, 16.165], [7.839, 9.019, 15.55], [10.118, 0.795, 18.484], [9.674, 0.964, 16.69], [6.683, 4.111, 15.4], [4.188, 0.909, 19.09], [1.328, 7.329, 15.542], [6.136, 8.39, 16.369], [1.466, 10.194, 11.846], [0.434, 3.88, 19.903], [0.98, 1.697, 14.816], [10.428, 5.201, 12.565], [2.657, 1.141, 18.333], [7.634, 10.36, 14.352], [4.302, 2.555, 15.08], [8.989, 9.928, 18.592], [6.315, 9.713, 17.644], [5.929, 2.582, 15.653], [6.146, 6.945, 15.168], [9.101, 6.059, 13.214]]}, "structure_after_r2SCAN": {"cell_angstrom": [10.5, 10.5, 29.0], "elements": "O Si O O O O O O O O O O O Si Si Si O O Si Si O O O O Si Si O Si Si O Si O Si O O O O Si O Si Si O O O Si O O O O O Si O O O O O O O Si O Si O Si O O Si Si Si Si O O O Hf O O Hf Hf O O O O O O O O O O O O Hf O O O Hf O Hf O O O O O O Hf O Hf O O Hf Hf Hf O O Hf O O O Hf Hf O O O O Hf O Hf Hf O Hf O Hf O Hf O O Hf Hf O O O Hf O O O Hf O O Ge O Al O O O O Al Ge O O O Ge Al O O O Ge O Al", "tags": "0110011100010000110011011111000110010011100000101001011000011110001100111112112222211121222111121121222111221121222211221121212211222112221112121111111111111111111111", "positions_angstrom": [[9.02, 7.674, 6.187], [10.735, 0.708, 15.009], [4.141, 6.062, 15.688], [6.569, 7.898, 8.797], [5.704, 0.952, 7.838], [2.356, 9.041, 12.858], [4.056, 7.698, 13.725], [2.625, 1.776, 9.75], [7.184, 9.766, 6.249], [5.627, 4.313, 5.621], [6.888, 3.154, 7.505], [1.116, 3.09, 11.492], [9.786, 10.264, 6.146], [10.114, 6.482, 6.525], [3.222, 9.884, 6.467], [6.782, 3.162, 5.877], [7.737, 5.902, 12.359], [9.127, 6.225, 14.947], [4.653, 4.762, 6.886], [9.652, 3.538, 6.161], [5.775, 5.953, 10.562], [0.581, 7.576, 10.625], [3.261, 10.345, 8.019], [5.744, 2.641, 9.862], [6.322, 5.324, 11.986], [1.929, 6.848, 10.066], [3.172, 7.294, 11.035], [9.916, 8.319, 11.469], [9.175, 4.836, 8.783], [6.327, 1.685, 5.387], [5.993, 0.391, 6.314], [6.882, 10.075, 10.222], [3.661, 8.244, 12.235], [0.166, 2.249, 6.02], [3.303, 5.57, 6.462], [9.785, 7.764, 13.008], [5.41, 5.811, 7.852], [2.508, 6.942, 6.879], [4.856, 9.161, 11.683], [5.379, 2.643, 11.414], [7.69, 8.878, 9.478], [2.224, 7.022, 8.471], [3.272, 8.268, 6.386], [9.987, 6.098, 8.117], [8.67, 9.215, 6.677], [1.891, 0.118, 5.846], [8.546, 8.142, 10.646], [4.352, 3.371, 7.723], [5.571, 1.151, 11.96], [10.084, 5.055, 5.714], [0.534, 0.724, 6.549], [9.736, 4.369, 10.199], [1.067, 7.062, 6.167], [2.065, 9.763, 10.201], [6.403, 3.693, 12.045], [8.748, 9.251, 8.299], [8.274, 3.358, 5.305], [9.363, 3.619, 7.744], [5.638, 2.512, 8.311], [3.842, 3.124, 11.654], [6.141, 10.16, 11.674], [5.215, 5.601, 13.149], [0.493, 4.538, 11.194], [4.597, 10.316, 5.747], [0.81, 0.624, 8.178], [6.348, 6.304, 9.052], [2.492, 2.337, 11.266], [5.04, 6.572, 14.415], [2.168, 0.381, 9.068], [7.698, 5.417, 9.047], [7.155, 9.818, 12.848], [1.684, 5.287, 10.374], [9.457, 8.055, 19.03], [3.081, 0.653, 16.366], [4.124, 6.112, 19.45], [2.627, 0.772, 23.022], [2.824, 7.685, 19.11], [6.734, 7.226, 17.489], [4.376, 7.17, 23.454], [4.376, 9.977, 23.395], [7.875, 9.979, 23.402], [7.878, 1.921, 23.453], [4.377, 4.728, 23.4], [7.537, 8.518, 19.791], [9.615, 0.6, 13.89], [4.957, 9.137, 15.663], [9.617, 4.775, 21.446], [1.678, 0.695, 18.831], [9.626, 7.496, 21.639], [9.626, 0.774, 23.025], [6.125, 10.023, 21.441], [6.335, 4.776, 18.182], [0.893, 9.702, 15.183], [6.067, 9.95, 19.314], [9.183, 4.631, 17.272], [2.627, 6.022, 23.027], [8.462, 6.17, 19.354], [7.358, 1.224, 15.181], [9.616, 10.023, 21.44], [0.886, 8.049, 19.71], [7.875, 4.73, 23.408], [6.126, 4.774, 21.445], [6.128, 0.773, 23.026], [10.314, 9.898, 11.629], [6.41, 6.405, 19.315], [4.36, 3.383, 19.838], [4.377, 1.918, 23.452], [0.878, 3.359, 21.927], [10.061, 8.014, 15.308], [2.826, 4.466, 19.229], [2.624, 4.77, 21.444], [6.517, 2.331, 17.154], [4.379, 8.608, 21.924], [2.628, 2.244, 21.635], [6.127, 7.495, 21.641], [2.624, 10.019, 21.439], [3.044, 9.141, 15.587], [7.755, 5.615, 16.428], [0.875, 9.978, 23.392], [0.878, 7.17, 23.452], [7.786, 3.529, 19.908], [9.7, 7.527, 17.16], [0.877, 8.607, 21.922], [2.875, 8.616, 17.434], [7.877, 3.364, 21.929], [8.067, 0.856, 17.334], [7.878, 7.172, 23.455], [4.378, 3.359, 21.926], [2.195, 5.924, 17.84], [6.138, 2.865, 19.051], [0.879, 1.919, 23.451], [9.626, 6.024, 23.03], [6.129, 2.246, 21.64], [7.206, 1.085, 19.223], [2.857, 2.654, 15.522], [6.128, 6.023, 23.03], [9.627, 2.247, 21.638], [0.876, 4.728, 23.398], [1.988, 4.408, 15.44], [9.502, 4.152, 19.129], [4.512, 8.657, 19.75], [2.627, 7.493, 21.637], [9.505, 2.192, 18.521], [7.876, 8.613, 21.926], [2.358, 1.074, 12.28], [2.985, 2.929, 17.617], [2.415, 5.937, 16.067], [8.237, 9.126, 15.369], [10.576, 0.852, 18.263], [10.083, 1.008, 16.476], [7.034, 4.218, 15.218], [4.655, 0.942, 18.859], [1.633, 7.338, 15.384], [6.549, 8.521, 16.145], [1.514, 10.152, 11.814], [0.962, 3.874, 19.703], [1.364, 1.786, 14.656], [10.527, 5.176, 12.567], [3.139, 1.157, 18.076], [8.045, 10.441, 14.146], [4.715, 2.602, 14.844], [9.438, 10.007, 18.404], [6.765, 9.83, 17.417], [6.343, 2.66, 15.409], [6.456, 7.046, 15.015], [9.198, 6.053, 13.193]]}, "run_times": ["melt and quench of 2 cells with the learned potential PET-MAD, 64 runs (166 atoms): 2,075 to 5,449 s each on 4 vCPUs (AMD EPYC, Intel Xeon).", "r²SCAN relaxation, 128 runs (166 atoms): 101 to 726 s each on 16 vCPUs (AMD EPYC, Intel Xeon).", "HSE06 single point, 4 runs (166 atoms): 355 to 490 s each on 16 vCPUs (AMD EPYC)."]}